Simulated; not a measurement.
{"formula": "Cu2ZnIn2S5", "space_group": "Cm", "property": "point defect", "of": {"defect": "In vacancy", "site": ["In", "2a", 0.8025, 0, 0.8183]}, "method": {"name": "r²SCAN supercell at one k-point, searched from several starting structures in PBEsol, corrected for its size, and set against HSE06's band edges", "program": "VASP 6.6.1, with our DFT code for the band edges and the permittivity, and pydefect 0.10.1 for the correction", "known_error": "This sort of defect wasn't checked systematically, but donors' levels deeper than 0.1 eV were 0.4 eV from measured ones on average, and anion vacancies' 0.6 eV, and localised holes were up to 0.8 eV too deep; formation energies were 0.5 eV off for Schottky and Frenkel pairs, nearly all in halides, and a like calculation of neutral oxygen vacancies was 0.8 eV off."}, "notes": ["At a charge of −1 or above, the vacancy's holes can bond the anions around it in many ways. So further starting structures brought those anions together, or moved one towards the empty site. The most promising new structures, if any, were also relaxed in r²SCAN, and count where it finds them clearly lower. A still lower one isn't ruled out.", "The remaining notes are on the crystal's structure and ground state.", "r²SCAN puts Cu's and Ag's filled d levels too high, so such a compound's gap is typically 0.6 to 1.1 eV too narrow, and can close."], "caution": "Some of these results are doubtful; see the notes after them.", "values": {"host_band_gap_eV": 1.16, "stable_charges": [-1, -2, -3], "further_charges_may_be_stable": true, "transition_levels": [{"charges": "-1/-2", "above_valence_band_eV": null, "below_conduction_band_eV": null}, {"charges": "-2/-3", "above_valence_band_eV": 0.8, "below_conduction_band_eV": 0.36, "kind": "hole localised at the defect"}], "formation_energy_with_fermi_level_at_valence_band_top_eV": {"-1": null, "-2": 2.65, "-3": 3.45}, "formation_energy_with_fermi_level_in_mid_gap_eV": 1.5, "growth_for_these_energies": {"favours_the_defect": "most", "chemical_potentials_from_elements_at_0_K_eV": {"In": -1.86}, "in_equilibrium_with": ["the phases into which the crystal would decompose, in its place", "solid CuInS₂ from the Materials Project", "solid Cu₂InS₃ from Alexandria", "solid CuIn₅S₈ from the Materials Project"]}, "opposite_growth": {"chemical_potentials_from_elements_at_0_K_eV": {"In": -0.25}, "in_equilibrium_with": ["the phases into which the crystal would decompose, in its place", "elemental Cu", "solid CuInS₂ from the Materials Project", "solid InS from the Materials Project"], "adds_to_formation_energy_eV": 1.62}, "unpaired_electrons": {"-2": 1, "-3": 0}, "capture_of_a_carrier": {"charge_before": -2, "captures": "electron", "zero_phonon_line_eV": 0.36, "relaxation_energy_eV": 0.2, "mean_phonon_energy_meV": 25, "huang_rhys_factor": 7.9, "classical_barrier_to_nonradiative_capture_eV": 0.03, "emission_peak_if_radiative_eV": null, "emission_width_at_300_K_eV": null}}, "structure": {"cell": {"a": 20.263, "b": 3.91, "c": 5.477, "beta": 105.68}, "sites": [["Cu", "2a", 0, 0, 0], ["Cu", "2a", 0.1998, 0, 0.2017], ["Zn", "2a", 0.4062, 0, 0.4154], ["In", "2a", 0.5965, 0, 0.6031], ["In", "2a", 0.8025, 0, 0.8183], ["S", "2a", 0.1005, 0, 0.3269], ["S", "2a", 0.3004, 0, 0.5311], ["S", "2a", 0.4963, 0, 0.7749], ["S", "2a", 0.7001, 0, 0.98], ["S", "2a", 0.9073, 0, 0.1755]], "relaxed_in": "r²SCAN", "starting_structure": "a calculated one from the Materials Project"}, "ground_state": {"method": "r²SCAN", "program": "our DFT code", "energy_above_hull_meV_per_atom": 12, "magnetic_order": "none"}, "notes_on_the_results": {"notes": ["Charges from +1 to −3 were calculated, in a supercell of 50 atoms whose images lie 9.5 Å apart. There, at one mean-value k-point, away from Γ, VASP relaxed 26 defect structures with PBEsol, and then, with r²SCAN, the best at each charge that the defect held. A relaxation stops, often at its first step in the second functional, once it is predicted to gain under 4 meV more in the first or 8 meV in the second, and that gain is counted. One that runs out of steps may have up to 50 meV left. The size correction (after Kumagai and Oba) uses a static permittivity of 10.5 to 10.9 by axis, from our DFT code's perturbation theory with r²SCAN. That functional gives this crystal a direct gap of only 0.32 eV, so the permittivity is a rough one, from a coarse k-mesh that avoids the points of high symmetry. Of two sites it is on the one that is lowest at a charge of −3, by 0.96 eV in PBEsol. Its other charges were started only there, and on another site its levels may differ.", "Aligned by the mean electrostatic potential, HSE06's valence-band top lies 0.69 eV below r²SCAN's, and its conduction-band bottom 0.13 eV above r²SCAN's, whose gap is 0.33 eV with the supercell's settings. Unless it is said below, a deep level stays put while those edges move, so its depth changes by that edge's shift.", "The level (−1/−2) isn't given: a further hole may well be held like the one before it, but this method can't show how deeply. At the level (−2/−3) the hole is localised on a single Cu (one with 4 S neighbours). Its energy is taken from the orbital that it empties, in the distorted cell with that orbital filled, since r²SCAN would spread it out, and moves with the valence-band top from r²SCAN to HSE06. It isn't known whether the defect can turn positive.", "At a charge of −3, its 4 nearest S (at first 2.47 to 2.50 Å away) move about 0.15 Å inwards. At a charge of −2 the defect has the localised hole. 46% of its orbital is on one Cu, with 21% in all on two S and 8% on another Cu nearby. The first Cu's 4 bonds to S, of 2.27 to 2.35 Å, change by between −0.06 and +0.05 Å.", "At a charge of −1 it or the atoms near it can rearrange, but the best such structure that was found misses being stable by 0.30 eV where it comes nearest: one S atom nearby moves 1.0 Å towards the site, and then has 1 S at 2.13 Å, 1 Cu at 2.30 Å and 1 In at 2.52 Å, while one other S atom moves 1.0 Å towards the site.", "These energies put the crystal 12 meV per atom above its competing phases of other formulas, which is within the functional's error, so it is taken as level with them, which narrows the chemical potentials' range or fixes them.", "At a charge of −2 the defect can capture an electron from the conduction-band bottom, which frees 0.36 eV. The atoms then move, by 1.8 amu^½ Å in mass-weighted distance, and give 0.20 eV to phonons, so the emission peaks at 0.16 eV. Of that relaxation, 0.10 eV is the correction for the cell's size, mostly for the ions' polarisation beyond it. The motion and its forces are only those within the cell. By the forces that set off that motion, the phonons' mean energy is 25 meV, and so the Huang–Rhys factor is 7.9. That makes the band 0.17 eV wide at half its height in the cold, and 0.25 eV at 300 K. The two states' parabolas cross 0.03 eV up, which is the classical barrier to capture without light. Any error in HSE06's gap passes into these energies. Stiff modes rule the phonons' mean energy, so the Huang–Rhys factor is a lower bound. By these energies so much of what the capture frees goes to phonons that it would hardly give light, so its peak and width are only for information. In our tests in GaN, this method's emission peaks were 0.15 to 0.9 eV too low.", "These further numbers aren't settled. A state at a charge of 0 isn't counted, since this method can't put a further, loosely held hole on the same footing as the trapped first one. If it is counted, then by r²SCAN's own states, at +1, 0, −1, −2 and −3, without the trapped one, (0/−1) lies 0.33 eV inside the valence band, (−1/−3) lies 0.37 eV above the valence-band top and the metastable (−1/−2) lies 0.38 eV above the valence-band top. A carrier in a wide orbital is counted from its band edge there, and moves with it from r²SCAN to HSE06. The energy of so spread a hole depends on the cell. At its one k-point, the perfect crystal's highest filled level lies 0.32 eV below the valence-band top.", "With the Fermi level at the conduction-band bottom, Zn on In's site and a distant vacancy of Zn together cost 1.0 eV less, so there this vacancy may turn into such a pair. Whether a charge more positive than −1 is stable isn't known, since that turns on an energy that this method can't give.", "These numbers aren't settled, and are only for information. With the Fermi level at the valence-band top, the formation energy came out at 2.31 eV or less at a charge of 0 and 2.40 eV or less at −1. A bound isn't a run's energy, but that of the next charge with a weakly bound carrier added.", "With the Fermi level less than 0.01 eV below the conduction-band bottom its energy is below zero, so it would form until it had pushed the Fermi level back.", "The size correction reaches 2.5 eV, so the energy at a charge of −3 is less sure. Only the nearest neighbours are listed, so longer bonds may be left out."]}, "run_times": {"this_property": ["Our DFT code, r²SCAN single point (10 atoms, 48 k-points): 11 s on 4 vCPUs (Intel Xeon 6975P-C).", "Our DFT code, HSE06 single point (10 atoms, 100 k-points): 2.9 min on 16 vCPUs (AMD EPYC).", "Our DFT code, r²SCAN single point with band energies (10 atoms, 100 k-points, bands at 4 k-points): 15 s on 4 vCPUs (AMD EPYC).", "Our DFT code, r²SCAN DFPT permittivity and Born charges with their ground state (10 atoms, 48 k-points): 2.2 min on 16 vCPUs (AMD EPYC).", "Our DFT code, r²SCAN DFPT Γ-point phonons with their ground state (10 atoms, 48 k-points): 14 min on 16 vCPUs (AMD EPYC).", "pydefect, finite-size charge corrections, 35 runs: 2 to 4 s each on 4 vCPUs (Intel Xeon), summing to 79 s.", "Its runs, timed or not, include those on the perfect crystal, and any on an element, but not those behind its hull of competing phases."]}}